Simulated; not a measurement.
{"formula": "V(PO4)(OH)", "space_group": "P-1", "property": "orbital make-up of the electronic states", "method": {"name": "r²SCAN+U (U = 1 eV on V), with Löwdin's projections of the states", "program": "our DFT code", "known_error": "In our tests on eleven compounds of Cr to Ni, VASP's U, which acts on other orbitals than our DFT code's, gave the d states 1 to 9 points more of the valence edge, in one made the lowest empty state another band's, and moved the d states' centre up by up to 0.4 eV and the anion's p down by up to 0.6 in the five where those were compared, while another choice of orbitals often changes a share by 10 to 60% of itself."}, "notes": ["Our DFT code projects the states on free atoms' orbitals, made orthogonal by Löwdin's method, and our own script averages over energy, so counts and shares are approximate.", "A shell's centre is the mean energy of the middle 80% of its filled states, over all its element's atoms, and its marks are the means around their 10% and 90% points. Its count includes its share of the bonds, so a formally empty shell has one too.", "What a shell has below the lowest energy that is counted, as in the 2s bands of N, O and F, is left out, so its count can be short.", "Energies are from the valence-band top, and states are counted down to −12 eV. A shell may have gaps between its marks, so its centre is a mean and needn't be a level. Weight in a distant band can pull a mark far out, and the centre too.", "The U lowers the filled states of the shell that it acts on and raises the empty ones, so these figures depend on its size.", "The shares of the highest filled and the lowest empty state are means over any states that are degenerate with them. Those within 0.3 eV can differ, since a flatter band nearby can outweigh that state.", "The rest of the states lies in shells that aren't named, such as most elements' outer s, or in no orbital, as between the atoms. Most metals' empty p shells aren't projected on, so their neighbours' counts and shares take in part of that weight.", "The remaining notes are on the crystal's structure and ground state.", "r²SCAN+U can choose the wrong magnetic order, or give one to a crystal that really has none.", "A U can give moments to a compound with one d electron that really has none, as it does the metal SrVO₃, and VO₂, whose ions really pair."], "caution": "The crystal's structure or ground state is in some doubt; see the notes after the results.", "structure": {"cell": {"a": 5.151, "b": 5.174, "c": 7.226, "alpha": 106.11, "beta": 108.19, "gamma": 99.36}, "sites": [["V", "1a", 0, 0, 0], ["V", "1b", 0, 0, 0.5], ["H", "2i", 0.3289, 0.9606, 0.3142], ["P", "2i", 0.3271, 0.6637, 0.7665], ["O", "2i", 0.1195, 0.6935, 0.8794], ["O", "2i", 0.1251, 0.9436, 0.2673], ["O", "2i", 0.2568, 0.3569, 0.6288], ["O", "2i", 0.2991, 0.8467, 0.6288], ["O", "2i", 0.3687, 0.2464, 0.0758]], "relaxed_in": "r²SCAN+U (U = 1 eV on V)", "starting_structure": "a calculated one from the Materials Project"}, "values": {"filled_shells": {"V 3d": {"electrons_per_atom": 2.9, "centre_eV": -3.53, "lower_mark_eV": -7.3, "upper_mark_eV": -0.3}, "H 1s": {"electrons_per_atom": 0.3, "centre_eV": -6.7, "lower_mark_eV": -7.5, "upper_mark_eV": -4.0}, "P 3p": {"electrons_per_atom": 1.0, "centre_eV": -6.1, "lower_mark_eV": -7.2, "upper_mark_eV": -3.1}, "O 2p": {"electrons_per_atom": 5.0, "centre_eV": -3.88, "lower_mark_eV": -7.3, "upper_mark_eV": -1.5}}, "shares_within_0.3_eV_of_the_valence_band_top_percent": {"V 3d": 65, "O 2p": 31, "P 3p": 1, "H 1s": 1, "the rest": 3}, "shares_within_0.3_eV_of_the_conduction_band_bottom_percent": {"V 3d": 80, "O 2p": 16, "P 3p": 2, "the rest": 2}, "shares_of_the_highest_filled_state_percent": {"V 3d": 58, "O 2p": 39, "P 3p": 1, "the rest": 2}, "shares_of_the_lowest_empty_state_percent": {"V 3d": 83, "O 2p": 12, "P 3p": 3, "the rest": 2}, "other_spins_edge_below_the_valence_band_top_eV": 1.0, "other_spins_edge_above_the_conduction_band_bottom_eV": 0.82, "top_and_bottom_have_opposite_spins": false}, "ground_state": {"method": "r²SCAN+U", "program": "our DFT code", "energy_above_hull_meV_per_atom": 11, "magnetic_order": "ferromagnetic"}, "notes_on_the_results": {"notes": ["The remaining notes are on the crystal's structure and ground state.", "The crystal lies 11 meV per atom above another structure of this formula, one from OQMD in space group P-1 too but with its atoms arranged differently.", "The electrons with a U may settle in several states, and this is the lowest that a search found in this cell."]}, "run_times": {"this_property": ["Our DFT code, r²SCAN+U single point with density of states (16 atoms, 144 k-points, 1,296-point k-mesh for the density of states, spin-polarised): 59 s on 16 vCPUs (AMD EPYC)."]}}